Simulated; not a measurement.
{"material": "amorphous Al₄₉Y₂₄Hf₁₈Zr₉ oxide", "family": "amorphous high-κ oxides", "design": {"base": "Al", "second": "Hf", "second_percent": 18, "third": "Y", "third_percent": 24, "fourth": "Zr", "fourth_percent": 9, "nitrogen": 0}, "nominal_atomic_percent": {"Al": 18.6, "Hf": 6.83, "O": 62.05, "Y": 9.11, "Zr": 3.42}, "method": "One cell of this glass, which learned potentials quenched from the melt and DFT then relaxed. One cell's values scatter about the glass's. Springs kept the hot anions from pairing. So fast a quench leaves more disorder than a real glass has, and the composition may really crystallise or unmix. VASP then calculated the cells in r²SCAN+rVV10 at one k-point, without spin. A cell counts as relaxed if no force is over 0.15 eV/Å. A learned potential proposes how the ions follow a strain or a field, and directions in which it slides are pinned. That can leave one cell's modulus a fifth too high. The moduli are Voigt's averages, an upper bound. Neighbours are counted within 1.32 times the cation's usual distance to its three nearest anions, and their means are over the cations. The mean bond length averages each kind of bond's median. The formation energy is from the elements' crystals and molecules, whose runs had their own cutoff and k-meshes, with no correction. The electrons' responses are plain r²SCAN's. The spectrum is of independent electrons on a finer mesh, with the empty bands raised by HSE06's shift. Tauc's line is fitted where α is 30,000 to 200,000 per cm, and no gap is given where it ends well below the cells' lowest transitions. The index is at 633 nm, from ε∞ in a finite field, with that spectrum's dispersion.", "check_against_measurements": {"summary": "Against measurements on dense films and bulk glasses of oxides and oxynitrides, this method's mean error, and its root-mean-square error in a change, were: density 1% low and 5% (45 cases); Young's modulus 18% low and 21% (29 cases); index 1% high and 3% (34 cases); dielectric constant κ 3% low and 37% (76 cases); Tauc gap 13% low and 23% (31 cases, and 1 with no value). Over amorphous materials of all sorts, they were 1% high and 2% for 50 bond lengths, and 1% high and 13% for 53 coordination numbers. No formation energy or thermal conductivity was compared.", "properties": {"density": {"bar": "met", "least_change_taken_as_resolved": "12%"}, "Young's modulus": {"bar": "missed, with an error in a change of 21% (23% among films), against a bar of 11% and 64% for predicting no change", "least_change_taken_as_resolved": "26%"}, "refractive index": {"bar": "missed, with an error in a change of 4.1% among films, against a bar of 3.5% and 19% for predicting no change", "least_change_taken_as_resolved": "7%"}, "dielectric constant κ": {"bar": "missed, with an error in a change of 37% (45% among films), against a bar of 15% and 90% for predicting no change", "least_change_taken_as_resolved": "57%"}, "Tauc gap": {"bar": "missed, with an error in a change of 23%, against a bar of 9% and 39% for predicting no change", "least_change_taken_as_resolved": "26%"}, "mean bond length": {"bar": "missed, with an error in a change of 2.7% among films, against a bar of 2% and 22% for predicting no change", "least_change_taken_as_resolved": "4%"}, "mean coordination number": {"bar": "missed, with an error in a change of 13% (15% among films), against a bar of 10% and 69% for predicting no change", "least_change_taken_as_resolved": "17%"}}}, "atoms_in_the_cell": {"Al": 19, "Hf": 7, "O": 64, "Y": 9, "Zr": 4}, "density_g_per_cm3": 5.092, "youngs_modulus_gpa": 127.679, "mean_coordination": 5.205, "mean_bond_length_angstrom": 2.028, "formation_energy_ev_per_atom": -3.506, "static_dielectric_constant": 13.668, "refractive_index": 1.874, "tauc_gap_ev": 5.629, "bulk_modulus_gpa": 101.792, "shear_modulus_gpa": 49.452, "electronic_dielectric_constant": 3.428, "hse06_gap_between_levels_at_gamma_ev": 5.259, "failures": [], "structure_from_the_learned_potential": {"cubic_cell_side_angstrom": 10.894, "positions_angstrom": {"Al": [[5.167, 2.45, 4.984], [7.686, 4.363, 3.773], [1.817, 2.456, 8.173], [5.861, 4.728, 1.04], [6.078, 6.815, 3.027], [2.101, 5.079, 7.056], [10.172, 7.618, 6.69], [3.512, 9.031, 1.085], [0.809, 0.732, 4.955], [6.372, 1.892, 2.308], [2.626, 10.023, 3.157], [8.259, 10.549, 1.642], [3.715, 4.898, 3.497], [4.544, 6.163, 6.165], [7.269, 4.123, 6.374], [8.507, 6.081, 1.442], [2.84, 3.625, 10.894], [1.622, 6.919, 4.65], [7.543, 6.924, 5.63]], "Hf": [[9.814, 8.622, 10.688], [2.582, 9.066, 6.274], [0.064, 10.662, 8.135], [9.384, 2.911, 1.586], [4.272, 0.396, 7.447], [6.364, 8.194, 10.791], [7.781, 9.754, 7.57]], "O": [[6.439, 3.67, 4.842], [2.184, 8.742, 4.252], [8.15, 8.075, 9.747], [2.849, 7.491, 0.543], [2.045, 10.023, 1.471], [9.078, 0.536, 8.179], [10.858, 6.96, 10.44], [6.873, 3.589, 2.046], [8.062, 1.327, 2.157], [7.888, 9.876, 3.212], [6.022, 1.266, 3.935], [7.126, 5.821, 0.307], [3.788, 7.558, 6.896], [2.191, 0.666, 3.824], [9.856, 6.169, 7.631], [9.02, 3.225, 3.736], [5.04, 5.478, 2.483], [5.514, 7.019, 9.412], [5.351, 2.016, 6.672], [3.853, 3.191, 4.032], [6.059, 7.952, 1.775], [7.007, 4.058, 8.13], [0.827, 3.843, 7.573], [8.636, 2.819, 6.591], [2.236, 4.636, 2.597], [9.825, 9.024, 7.695], [6.071, 10.32, 8.437], [8.354, 5.216, 5.355], [0.947, 7.792, 6.146], [0.801, 1.396, 9.098], [7.474, 7.823, 7.178], [2.763, 1.615, 7.015], [4.648, 9.384, 10.659], [4.584, 4.131, 0.029], [1.053, 10.618, 6.378], [4.228, 9.538, 2.664], [2.93, 9.729, 8.159], [1.286, 5.352, 5.496], [9.188, 7.686, 1.512], [3.825, 4.738, 6.962], [6.817, 2.069, 9.736], [0.146, 2.068, 2.133], [4.281, 1.266, 9.275], [9.933, 10.139, 1.268], [4.195, 10.201, 5.684], [7.31, 10.097, 0.241], [2.464, 2.244, 1.063], [1.865, 6.206, 8.402], [9.738, 4.869, 1.435], [7.366, 10.486, 5.837], [2.844, 3.408, 9.17], [6.22, 7.589, 4.574], [3.56, 6.243, 4.602], [9.275, 4.363, 9.381], [0.362, 9.8, 9.901], [7.627, 5.94, 2.979], [9.151, 7.727, 5.221], [10.242, 10.864, 4.346], [1.342, 4.615, 10.825], [0.696, 2.483, 4.803], [9.516, 2.003, 10.719], [5.292, 1.19, 1.227], [6.248, 5.771, 6.436], [0.511, 7.023, 3.291]], "Y": [[3.442, 7.694, 9.159], [8.421, 1.093, 4.62], [7.613, 6.136, 8.675], [1.151, 6.244, 1.372], [9.9, 8.76, 3.474], [5.848, 9.775, 4.167], [10.346, 4.091, 5.655], [0.742, 0.693, 0.399], [4.936, 3.328, 8.597]], "Zr": [[0.175, 5.32, 9.237], [5.725, 0.464, 10.365], [1.943, 2.612, 3.004], [8.533, 2.54, 8.885]]}}, "structure_relaxed_by_dft": {"cubic_cell_side_angstrom": 10.881, "positions_angstrom": {"Al": [[5.156, 2.45, 4.981], [7.677, 4.363, 3.764], [1.819, 2.448, 8.153], [5.854, 4.729, 1.035], [6.064, 6.809, 3.028], [2.104, 5.067, 7.038], [10.165, 7.602, 6.68], [3.507, 9.007, 1.095], [0.82, 0.734, 4.95], [6.367, 1.895, 2.312], [2.63, 10.022, 3.158], [8.256, 10.536, 1.642], [3.708, 4.895, 3.498], [4.555, 6.166, 6.162], [7.255, 4.116, 6.364], [8.498, 6.084, 1.44], [2.832, 3.618, 10.88], [1.625, 6.908, 4.64], [7.542, 6.919, 5.624]], "Hf": [[9.798, 8.62, 10.662], [2.584, 9.059, 6.264], [0.083, 10.638, 8.132], [9.36, 2.911, 1.58], [4.286, 0.392, 7.442], [6.35, 8.187, 10.779], [7.78, 9.74, 7.591]], "O": [[6.417, 3.684, 4.827], [2.162, 8.742, 4.243], [8.127, 8.092, 9.712], [2.841, 7.471, 0.544], [2.048, 10.012, 1.472], [9.073, 0.515, 8.177], [10.824, 6.947, 10.41], [6.879, 3.589, 2.029], [8.049, 1.324, 2.148], [7.89, 9.862, 3.213], [6.024, 1.269, 3.941], [7.114, 5.831, 0.304], [3.796, 7.558, 6.892], [2.201, 0.678, 3.823], [9.848, 6.136, 7.594], [9.009, 3.226, 3.719], [5.039, 5.464, 2.484], [5.501, 7.012, 9.393], [5.364, 2.011, 6.668], [3.846, 3.19, 4.027], [6.049, 7.948, 1.779], [7.012, 4.038, 8.121], [0.829, 3.834, 7.562], [8.622, 2.803, 6.57], [2.23, 4.637, 2.595], [9.829, 8.995, 7.707], [6.053, 10.305, 8.437], [8.337, 5.212, 5.343], [0.954, 7.777, 6.142], [0.786, 1.402, 9.076], [7.481, 7.818, 7.165], [2.776, 1.616, 6.997], [4.633, 9.371, 10.652], [4.574, 4.129, 0.03], [1.053, 10.604, 6.367], [4.225, 9.516, 2.673], [2.902, 9.73, 8.147], [1.289, 5.341, 5.48], [9.177, 7.686, 1.497], [3.83, 4.734, 6.946], [6.801, 2.058, 9.729], [0.137, 2.068, 2.128], [4.262, 1.261, 9.27], [9.926, 10.128, 1.263], [4.194, 10.189, 5.673], [7.296, 10.085, 0.251], [2.451, 2.243, 1.059], [1.864, 6.189, 8.388], [9.73, 4.872, 1.425], [7.371, 10.468, 5.849], [2.841, 3.397, 9.158], [6.207, 7.571, 4.581], [3.558, 6.248, 4.6], [9.263, 4.344, 9.382], [0.377, 9.786, 9.898], [7.615, 5.938, 2.97], [9.148, 7.719, 5.213], [10.245, 10.848, 4.335], [1.336, 4.602, 10.809], [0.676, 2.48, 4.8], [9.495, 1.982, 10.706], [5.269, 1.201, 1.241], [6.255, 5.766, 6.459], [0.508, 7.009, 3.284]], "Y": [[3.424, 7.686, 9.151], [8.425, 1.091, 4.63], [7.582, 6.131, 8.658], [1.126, 6.233, 1.363], [9.915, 8.758, 3.469], [5.857, 9.766, 4.17], [10.329, 4.099, 5.649], [0.736, 0.697, 0.401], [4.931, 3.327, 8.592]], "Zr": [[0.165, 5.304, 9.217], [5.7, 0.465, 10.37], [1.927, 2.62, 3.001], [8.521, 2.523, 8.868]]}}, "run_times": ["melt and quench on the learned potential PET-MAD-S 1.6 (with VASP's single points, to correct its pressure), 6 runs (100 to 103 atoms): 3,064 to 7,399 s each on 4 vCPUs (AMD EPYC, Intel Xeon).", "r²SCAN+rVV10 relaxation in VASP, 6 runs (100 to 103 atoms): 289 to 721 s each on 16 vCPUs (AMD EPYC, Intel Xeon).", "r²SCAN response to a field in VASP, 4 runs (100 to 103 atoms): 1,046 to 1,755 s each on 16 vCPUs (AMD EPYC, Intel Xeon).", "r²SCAN+rVV10 force constants in VASP, 4 runs (100 to 103 atoms): 449 to 760 s each on 16 vCPUs (AMD EPYC, Intel Xeon).", "r²SCAN+rVV10 elastic constants in VASP, 6 runs (100 to 103 atoms): 682 to 1,017 s each on 16 vCPUs (AMD EPYC, Intel Xeon).", "HSE06 levels in VASP, 4 runs (100 to 103 atoms): 154 to 304 s each on 16 vCPUs (AMD EPYC, Intel Xeon).", "r²SCAN optical spectrum in VASP, 4 runs (100 to 103 atoms): 478 to 878 s each on 16 vCPUs (AMD EPYC, Intel Xeon)."]}